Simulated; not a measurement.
{"formula": "Cs2RbMgF6", "space_group": "Fm-3m", "property": "magnetocrystalline anisotropy and orbital moments", "method": {"name": "r²SCAN with spin–orbit coupling, by second variation with a local stand-in for r²SCAN's exchange–correlation kernel in the spins' response", "program": "dft", "known_error": "On insulators with first-row d³ or high-spin d⁵ ions in our tests, it missed the measured anisotropy by up to 0.35 meV per magnetic atom."}, "notes": ["These values belong to the calculated collinear order, which may well not be the real one, and another order would have others.", "The finest k-mesh has 864 points, with 216 empty bands and a smearing of 0.1 eV.", "The remaining notes are on the crystal's structure and ground state.", "By the formula's charges, its anions' p bands have holes, which r²SCAN tends to spread too far. A real crystal would probably trap those, on single anions or between two, and so have a wider gap.", "r²SCAN can choose the wrong magnetic order, or give one to a crystal that really has none."], "caution": "Some of these results are doubtful; see the notes after them.", "structure": {"cell": {"a": 9.276}, "sites": [["Cs", "8c", 0.25, 0.25, 0.25], ["Rb", "4a", 0, 0, 0], ["Mg", "4b", 0.5, 0.5, 0.5], ["F", "24e", 0.2879, 0, 0]], "relaxed_in": "r²SCAN", "starting_structure": "a calculated one from the Alexandria database"}, "values": {"anisotropy_constant_MJ_per_m3": null}, "ground_state": {"method": "r²SCAN", "program": "dft", "energy_above_hull_meV_per_atom": 67, "magnetic_order": "antiferromagnetic", "kind_of_order_is_decided_in_this_method": false}, "notes_on_the_results": {"notes": ["None of the figures below is given as a value, since r²SCAN loses the gap that the crystal has in its ground state.", "Spin–orbit coupling is added to the collinear state by second variation. In r²SCAN the spin moments within atomic spheres are F ±0.16 μB.", "The easy axis comes out as [1 1 −1]. Spins at right angles to it, along [1 −1 0], cost 0.010 meV per magnetic atom more, so K = 0.047 MJ/m³, to within about 0.340 from the k-points and their smearing. The order has less symmetry than the crystal, and this is for the domain whose spins are reversed by the shortest step along [110] and kept by that along [011].", "Orbital moments within atomic spheres, in second variation, with the spins along [1 1 −1] and then along [1 −1 0], and positive where parallel to the atom's spin: F 0.010 and 0.010 μB.", "In the calculated order, spins are parallel out to 2.78 Å, and opposed in half of the F–F pairs at 3.78 Å and in none at 3.94 Å. The real crystal's pattern can be another.", "The remaining notes are on the crystal's structure and ground state.", "The magnetic order is undecided, since the lowest states are too close to rank with confidence.", "In its magnetic order, a distortion strains the crystal by up to 0.7%, which is averaged out in the structure that is given."]}, "run_times": {"this_property": ["r²SCAN single point with force-theorem magnetic anisotropy, 2 runs (20 atoms, 108 k-points, spin-polarised): 67 s and 3.1 min (864-point k-mesh for the non-self-consistent bands) on 16 vCPUs (Intel Xeon).", "pymatgen, Ewald sums of magnetic dipoles: 2 s on 4 vCPUs (AMD EPYC).", "Together these used 68 vCPU-minutes."]}}